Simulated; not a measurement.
{"formula": "NaGaCr2O8", "space_group": "C2/m", "property": "surface energy and band edges", "of": {"face": "(1 1 -2)", "termination": "O, with O at 0.75 Å beneath it as cut"}, "method": {"name": "r²SCAN on a slab, with HSE06 for the band edges that are marked so", "program": "dft", "known_error": "In our tests on ten faces, ionisation energies were on average 0.4 eV off in HSE06 and 0.8 in r²SCAN, and up to 1.1 and 1.7 too low (MgO), and seven faces' affinities 0.3 and 0.4 eV off on average, and up to 0.9 and 1.2; the surface energy is untested."}, "notes": ["The band edges are the crystal's own, and leave out the face's states in the gap.", "The cut isn't flat, but goes round some atoms.", "The cut breaks 7.0 Na–O (2.42 to 2.43 Å) and 3.5 Ga–O (1.96 Å) bonds per nm², for the two new faces together.", "The slab is bare and stoichiometric. A learned potential (PET-OMat) chose its cut and starting positions, from which r²SCAN relaxed it, with its middle held. A reconstruction may have been missed.", "The remaining notes are on the crystal's structure and ground state.", "The gap in r²SCAN is typically 20 to 30% too narrow, by our tests."], "structure": {"cell": {"a": 8.435, "b": 5.461, "c": 6.819, "beta": 90.57}, "sites": [["Na", "2a", 0, 0, 0], ["Ga", "2c", 0, 0, 0.5], ["Cr", "4i", 0.3624, 0, 0.7254], ["O", "4i", 0.2295, 0, 0.5501], ["O", "4i", 0.281, 0, 0.934], ["O", "8j", 0.026, 0.2474, 0.294]], "relaxed_in": "r²SCAN", "starting_structure": "a calculated one from the Materials Cloud three-dimensional crystals database, as copied in the data set Massive Atomic Diversity", "slab": {"atoms": 72, "thickness_A": 16.5, "surface_cell": {"a": 5.02, "b": 11.44, "gamma": 94.9}}}, "values": {"surface_energy_J_per_m2": 0.34, "ionisation_energy_eV": 8.21, "electron_affinity_eV": 5.72, "ionisation_energy_hse06_eV": 8.95, "electron_affinity_hse06_eV": 5.35, "gap_at_face_eV": 2.22, "filled_surface_states_above_valence_top_eV": 0.27, "tensile_surface_stress_averaged_over_directions_N_per_m": 0.4, "outer_atoms_move_out_from_slab_middle_A": {"O": 0.08}}, "ground_state": {"method": "r²SCAN", "program": "dft", "energy_above_hull_meV_per_atom": 0, "magnetic_order": "none"}, "run_times": {"this_property": ["The learned potential PET-OMat, first guess at the structure, which DFT may not use (12 atoms): 10 s on 4 vCPUs (AMD EPYC).", "The learned potential PET-OMat, screening and relaxations of candidate slabs, 3 runs (at most 128 atoms): from 1.7 min (1 face) to 7.8 min (12 faces) on 16 vCPUs (AMD EPYC), summing to 12 min.", "r²SCAN relaxation in a fixed cell, 6 runs (cell with vacuum, 6 steps): from 18 s (36 atoms, 12 k-points) to 81 s (72 atoms, 8 k-points) on 16 vCPUs (Intel Xeon), summing to 3.9 min.", "r²SCAN single point, 7 runs (cell with vacuum): from 10 s (36 atoms, 12 k-points) to 49 s (72 atoms, 12 k-points) on 16 vCPUs, summing to 4.0 min.", "r²SCAN single point, 5 runs: from 19 s (12 atoms, 72 k-points) to 38 s (48 atoms, 6 k-points, cell with vacuum) on 4 vCPUs (Intel Xeon), summing to 2.3 min.", "r²SCAN single point with band energies, 3 runs (cell with vacuum): from 73 s (60 atoms, 12 k-points, bands at 29 k-points) to 2.7 min (72 atoms, 8 k-points, bands at 22 k-points) on 16 vCPUs (Intel Xeon), summing to 5.4 min.", "r²SCAN single point with band energies, 2 runs (12 atoms, bands at 1 k-point): 11 s (48 k-points) and 13 s (75 k-points) on 4 vCPUs (Intel Xeon).", "HSE06 single point with band energies (12 atoms, 75 k-points, bands at 5 k-points): 13 s on 16 vCPUs (AMD EPYC).", "HSE06 single point, 3 runs (6 k-points, cell with vacuum): from 2.2 min (36 atoms) to 2.7 min (48 atoms) on 16 vCPUs (Intel Xeon), summing to 7.3 min.", "Together these used 9.0 vCPU-hours.", "These runs were for 3 cuts of its faces together."]}}